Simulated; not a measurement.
{"material": "amorphous SiO₂/largely crystalline HfO₂ with an oxide layer of Al, at 3.6×10¹⁴ cations/cm²", "family": "thinner and thicker dipole layers between amorphous silica and largely crystalline hafnia", "design": {"dopant": "Al", "codopant": null, "share": 50, "cations": 4}, "added_cations_1e14_per_cm2": {"Al": 3.63}, "method": "Learned potentials made this structure. NEP89 quenched the two films, and PET-MAD relaxed them, and then, with every mass set to 25 u, melted the middle of the stack at 5000 K, held it at 3200 K for 4.5 ps, cooled it to 1400 K in 9 ps and then to 100 K, and relaxed it. r²SCAN at 500 eV (PAW, Γ point, dipole correction) then relaxed it for up to 12 steps, towards 0.12 eV/Å. Atoms tagged 0 stayed where the potentials put them, and those tagged 2 moved as one body. The undoped stacks' and crystalline oxides' values were calculated beforehand in the DFT code, with the same PAW files. A threshold shift is the vacuum step of a blank, which is the same stack with a layer of HfO₂, less this stack's. The blank's layer has as many cations as this one. What HSE06 adds to the blank is taken from a blank with eight. No cell was tested for whether bonds still join the silica to the hafnia.", "check_against_measurements": "At this dose the method failed its check. With La, Al and Y, mean shifts from the blank were 0.165 V off, where predicting no shift gives 0.166, though the three came out in the measured order. From the stack with no layer, which wasn't the check's zero, they were 0.05 V off. The measured values were interpolated or scaled from other doses, and the other elements and quantities are unchecked at this one. Measured with Al alone, in other stacks: +40 mV for each 10¹⁴/cm² (Suarez-Segovia et al., IEEE Electron Device Letters), and +0.12 V for 0.56 nm of its oxide (Zheng et al., IEEE Transactions on Electron Devices, 2022).", "limits": "There is no silicon channel, gate metal or fixed charge, and the layer was put at the interface by hand. The potentials have no explicit long-range electrostatics. PET-MAD's energies favour large dipoles more than r²SCAN's do, so it probably exaggerates differences between layers. The slab's free faces can set its gap. The melt's height is fixed by an assumed volume for each oxide, which the added thickness mostly repeats.", "note": "This is one small glass. Its step scatters from glass to glass by 0.6 to 1.2 V, depending on the layer, so only the mean of many is a prediction. A state's shares are as the DFT code divides it among the atoms, and another division would give other shares.", "zero_of_the_shifts": "The blank only adds HfO₂ to HfO₂, which should shift nothing, yet its vacuum step lies 0.21 ± 0.05 V from that of the stack with no layer, for an unknown cause. So the zero of these shifts is unsure by about that much, and those from the blank were mostly more negative than the measured ones.", "threshold_shift_of_all_cells_V": {"mean": 0.254, "standard_error": 0.081, "cells": 128, "mean_from_the_stack_with_no_layer": 0.468}, "r2SCAN": {"vacuum_step_hafnia_less_silica_eV": -2.097, "slab_gap_eV": 3.803, "highest_filled_state_shares": {"O": 0.94, "Si": 0.0, "Hf": 0.02, "Al": 0.05}, "lowest_empty_state_shares": {"O": 0.39, "Si": 0.0, "Hf": 0.61, "Al": 0.0}, "threshold_shift_V": 1.29, "largest_force_left_eV_per_angstrom": 0.071, "dopants": {"Al": {"effective_coordination_number": 3.83, "oxygen_bond_angstrom": 1.789, "share_of_its_oxygens_on_Si": 0.23, "share_of_its_oxygens_on_Hf": 0.77}}, "Si_O_Si_bridges": 44, "oxygens_on_one_Si": 8, "O_O_bonds": 0}, "HSE06_on_that_structure": {"vacuum_step_hafnia_less_silica_eV": -2.247, "slab_gap_eV": 4.891}, "structure_from_the_learned_potentials": {"cell_angstrom": [10.5, 10.5, 28.0], "elements": "O Si Si O O Si Si O O Si O O Si O O O O O Si O O O O O O O O O Si O O Si O O O Si Si O O O Si O O O Si O O Si O O Si Si Si O Si O O O O Si O O Si Si Si O Si Si O O O O Hf Hf O Hf Hf O O O Hf Hf O O O O O O O O O O Hf O O O Hf Hf Hf O O O O O O Hf O Hf O O O O O O O O O Hf Hf Hf O O O Hf O O O Hf O O Hf Hf Hf O O Hf O O Hf O O Hf O Hf Al O O O Al Al O Al O O", "tags": "1000101111101001001100001010101011101111000010000101110001101010001001101211121122121222121222211212211122211212112222212111111212112122221111221111111111", "positions_angstrom": [[0.19, 10.421, 10.399], [2.773, 7.508, 6.359], [5.548, 6.995, 7.163], [3.584, 1.217, 8.104], [2.798, 1.988, 10.523], [3.217, 6.475, 8.869], [0.031, 4.86, 10.793], [3.068, 3.668, 12.689], [4.242, 10.438, 10.843], [4.888, 10.262, 12.402], [8.316, 2.518, 9.432], [2.497, 7.604, 7.958], [2.446, 3.661, 14.163], [8.548, 8.969, 6.201], [0.393, 4.509, 6.937], [1.219, 8.375, 17.063], [6.854, 7.806, 7.675], [10.115, 5.268, 9.3], [3.976, 1.179, 9.767], [4.492, 8.772, 12.922], [9.142, 8.653, 8.771], [6.147, 5.694, 6.401], [2.276, 0.732, 5.971], [8.913, 0.657, 7.738], [1.351, 3.969, 10.726], [10.33, 0.14, 5.594], [0.71, 0.432, 13.06], [8.212, 4.478, 7.645], [0.172, 9.906, 11.97], [4.796, 1.503, 5.821], [9.304, 4.045, 11.445], [2.027, 4.667, 6.891], [2.806, 6.807, 10.445], [9.044, 9.816, 12.192], [5.341, 2.042, 9.99], [0.05, 9.358, 9.192], [5.469, 3.652, 9.843], [4.606, 0.908, 13.539], [6.5, 10.175, 12.291], [3.278, 7.62, 14.856], [6.69, 4.342, 7.102], [7.545, 0.778, 5.478], [4.416, 7.71, 6.207], [2.776, 3.269, 6.482], [7.815, 0.221, 11.604], [5.593, 3.934, 8.244], [2.401, 5.958, 5.923], [9.656, 5.201, 7.753], [9.346, 6.672, 7.142], [7.969, 1.829, 11.887], [8.824, 0.057, 6.206], [2.822, 3.494, 11.099], [1.37, 7.389, 11.016], [0.723, 7.996, 9.709], [1.202, 10.078, 6.299], [2.55, 5.073, 8.379], [4.798, 6.534, 8.523], [0.469, 6.176, 11.634], [4.093, 4.283, 10.424], [6.364, 1.635, 6.235], [6.747, 4.055, 10.761], [6.475, 1.238, 7.817], [8.086, 3.127, 10.928], [3.366, 1.736, 6.588], [7.773, 1.135, 8.8], [0.888, 9.844, 7.889], [4.778, 7.976, 14.327], [8.456, 7.984, 7.467], [6.737, 3.186, 5.99], [5.891, 6.789, 14.338], [7.614, 0.069, 9.992], [1.851, 8.677, 5.705], [4.486, 6.606, 18.655], [4.525, 2.172, 22.096], [7.248, 5.494, 16.79], [8.065, 1.285, 18.419], [0.056, 1.398, 14.618], [2.774, 1.024, 22.521], [7.911, 7.855, 16.339], [6.268, 10.422, 18.839], [2.772, 10.09, 20.993], [6.278, 10.088, 20.992], [9.649, 7.61, 18.305], [4.525, 3.425, 20.515], [2.989, 7.802, 18.676], [6.277, 8.715, 22.462], [9.775, 8.714, 22.473], [8.036, 8.677, 20.51], [8.486, 3.067, 16.947], [2.773, 6.276, 22.522], [2.749, 0.495, 18.805], [4.525, 0.701, 20.706], [9.772, 4.834, 20.998], [8.024, 5.953, 20.702], [6.276, 1.023, 22.52], [9.783, 2.196, 18.945], [7.92, 6.537, 18.347], [4.524, 7.423, 22.093], [2.644, 4.331, 16.965], [1.017, 8.677, 20.51], [8.027, 3.427, 20.513], [9.877, 10.237, 18.794], [1.155, 5.844, 16.984], [6.408, 2.42, 18.519], [1.024, 0.704, 20.704], [2.772, 4.836, 21.0], [4.524, 5.95, 20.707], [0.866, 1.05, 18.298], [6.244, 5.214, 18.981], [6.276, 3.465, 22.468], [4.066, 3.048, 17.744], [8.027, 0.704, 20.701], [9.568, 5.089, 18.802], [0.337, 0.428, 16.414], [1.024, 3.426, 20.517], [2.771, 8.716, 22.461], [6.275, 6.275, 22.52], [8.027, 2.171, 22.095], [6.275, 4.837, 20.997], [5.938, 3.981, 17.302], [4.526, 8.675, 20.51], [2.303, 5.08, 14.958], [2.7, 5.242, 18.899], [4.62, 1.284, 18.487], [6.149, 7.739, 18.25], [10.33, 8.129, 15.01], [8.762, 1.952, 14.484], [8.026, 7.423, 22.093], [1.153, 8.584, 12.122], [9.77, 3.463, 22.471], [9.753, 8.982, 16.745], [1.488, 7.15, 15.43], [1.021, 7.424, 22.094], [5.024, 0.706, 16.616], [9.772, 6.271, 22.522], [9.775, 10.085, 20.995], [9.775, 1.02, 22.522], [1.022, 5.951, 20.706], [1.184, 7.015, 18.639], [4.449, 5.461, 16.982], [5.401, 9.024, 15.391], [6.404, 9.341, 16.973], [2.775, 3.466, 22.472], [1.024, 2.17, 22.099], [4.834, 1.724, 15.092], [1.042, 3.039, 17.382], [6.168, 2.963, 15.481], [3.39, 2.841, 15.236], [7.954, 3.329, 15.165], [9.897, 3.632, 17.899], [0.973, 3.032, 14.201], [7.351, 6.32, 15.189], [8.184, 4.936, 14.536], [8.092, 10.462, 16.866]]}, "structure_after_r2SCAN": {"cell_angstrom": [10.5, 10.5, 28.0], "elements": "O Si Si O O Si Si O O Si O O Si O O O O O Si O O O O O O O O O Si O O Si O O O Si Si O O O Si O O O Si O O Si O O Si Si Si O Si O O O O Si O O Si Si Si O Si Si O O O O Hf Hf O Hf Hf O O O Hf Hf O O O O O O O O O O Hf O O O Hf Hf Hf O O O O O O Hf O Hf O O O O O O O O O Hf Hf Hf O O O Hf O O O Hf O O Hf Hf Hf O O Hf O O Hf O O Hf O Hf Al O O O Al Al O Al O O", "tags": "1000101111101001001100001010101011101111000010000101110001101010001001101211121122121222121222211212211122211212112222212111111212112122221111221111111111", "positions_angstrom": [[0.118, 10.397, 10.432], [2.773, 7.508, 6.359], [5.548, 6.995, 7.163], [3.584, 1.217, 8.104], [2.778, 1.935, 10.484], [3.217, 6.475, 8.869], [0.0, 4.812, 10.781], [3.042, 3.646, 12.572], [4.18, 10.309, 10.612], [4.693, 10.111, 12.187], [8.314, 2.503, 9.449], [2.497, 7.604, 7.958], [2.074, 3.536, 13.83], [8.548, 8.969, 6.201], [0.393, 4.509, 6.937], [0.643, 8.096, 16.636], [6.854, 7.806, 7.675], [10.115, 5.268, 9.3], [3.958, 1.152, 9.709], [4.249, 8.619, 12.619], [9.142, 8.653, 8.771], [6.147, 5.694, 6.401], [2.276, 0.732, 5.971], [8.913, 0.657, 7.738], [1.301, 3.904, 10.645], [10.33, 0.14, 5.594], [0.466, 0.314, 13.174], [8.212, 4.478, 7.645], [0.006, 9.848, 11.992], [4.796, 1.503, 5.821], [9.258, 4.023, 11.436], [2.027, 4.667, 6.891], [2.779, 6.791, 10.447], [8.871, 9.751, 12.146], [5.31, 2.019, 10.001], [0.05, 9.358, 9.192], [5.446, 3.628, 9.829], [4.226, 0.728, 13.265], [6.32, 10.132, 12.243], [2.645, 7.356, 14.222], [6.69, 4.342, 7.102], [7.545, 0.778, 5.478], [4.416, 7.71, 6.207], [2.776, 3.269, 6.482], [7.658, 0.182, 11.576], [5.593, 3.934, 8.244], [2.401, 5.958, 5.923], [9.656, 5.201, 7.753], [9.346, 6.672, 7.142], [7.837, 1.793, 11.871], [8.824, 0.057, 6.206], [2.786, 3.46, 10.986], [1.334, 7.364, 11.016], [0.722, 7.989, 9.701], [1.202, 10.078, 6.299], [2.55, 5.073, 8.379], [4.798, 6.534, 8.523], [0.468, 6.115, 11.642], [4.053, 4.262, 10.346], [6.364, 1.635, 6.235], [6.706, 4.039, 10.761], [6.475, 1.238, 7.817], [8.035, 3.107, 10.936], [3.366, 1.736, 6.588], [7.773, 1.135, 8.8], [0.888, 9.844, 7.889], [4.212, 7.715, 13.978], [8.456, 7.984, 7.467], [6.737, 3.186, 5.99], [5.334, 6.549, 13.986], [7.533, 0.055, 9.962], [1.851, 8.677, 5.705], [3.903, 6.385, 18.295], [3.921, 1.942, 21.735], [6.653, 5.322, 16.451], [7.463, 1.047, 18.093], [-0.154, 1.521, 14.567], [2.17, 0.793, 22.159], [7.292, 7.678, 15.93], [5.672, 10.162, 18.488], [2.167, 9.859, 20.631], [5.673, 9.858, 20.63], [9.044, 7.414, 17.877], [3.92, 3.195, 20.153], [2.362, 7.515, 18.318], [5.672, 8.485, 22.1], [9.17, 8.484, 22.111], [7.431, 8.447, 20.148], [7.728, 2.93, 16.705], [2.168, 6.046, 22.16], [2.151, 0.263, 18.465], [3.92, 0.47, 20.344], [9.168, 4.604, 20.636], [7.42, 5.723, 20.34], [5.671, 0.793, 22.158], [9.194, 2.0, 18.544], [7.33, 6.338, 18.002], [3.92, 7.192, 21.732], [2.086, 4.094, 16.643], [0.412, 8.446, 20.148], [7.422, 3.197, 20.151], [9.256, 10.034, 18.484], [0.555, 5.576, 16.592], [5.786, 2.163, 18.242], [0.419, 0.474, 20.342], [2.167, 4.606, 20.638], [3.919, 5.72, 20.345], [0.249, 0.793, 17.985], [5.664, 4.98, 18.632], [5.672, 3.234, 22.106], [3.501, 2.796, 17.391], [7.422, 0.473, 20.339], [9.022, 4.88, 18.436], [-0.173, 0.134, 16.14], [0.419, 3.195, 20.156], [2.166, 8.486, 22.099], [5.67, 6.045, 22.158], [7.422, 1.94, 21.733], [5.67, 4.606, 20.635], [5.407, 3.732, 16.994], [3.921, 8.445, 20.148], [1.907, 4.888, 14.712], [2.084, 4.965, 18.543], [4.026, 1.03, 18.13], [5.581, 7.512, 17.944], [9.706, 7.789, 14.613], [8.514, 1.864, 14.42], [7.422, 7.192, 21.731], [0.999, 8.536, 12.129], [9.166, 3.232, 22.109], [9.192, 8.757, 16.279], [0.917, 6.894, 15.005], [0.417, 7.193, 21.732], [4.499, 0.478, 16.271], [9.167, 6.041, 22.16], [9.17, 9.854, 20.633], [9.17, 0.789, 22.16], [0.418, 5.721, 20.344], [0.547, 6.743, 18.229], [3.884, 5.214, 16.656], [4.591, 8.63, 15.261], [5.827, 9.1, 16.625], [2.17, 3.235, 22.111], [0.419, 1.939, 21.738], [4.3, 1.528, 14.798], [0.339, 2.76, 16.767], [5.615, 2.754, 15.132], [2.76, 2.526, 14.95], [7.403, 3.125, 14.855], [9.261, 3.42, 17.499], [0.583, 3.053, 13.565], [6.789, 6.111, 14.833], [7.629, 4.715, 14.215], [7.511, 10.258, 16.528]]}, "run_times": ["melt and quench of 2 cells with the learned potential PET-MAD, 64 runs (154 atoms): 1,910 to 7,190 s each on 4 vCPUs (AMD EPYC, Intel Xeon).", "r²SCAN relaxation, 128 runs (154 atoms): 103 to 840 s each on 16 vCPUs (AMD EPYC, Intel Xeon).", "HSE06 single point, 4 runs (154 atoms): 361 to 595 s each on 16 vCPUs (AMD EPYC)."]}